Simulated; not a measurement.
{"formula": "LaCuTeS", "space_group": "P2_1/c", "property": "point defect", "of": {"defect": "N on Te's site"}, "method": {"name": "r²SCAN supercell at one k-point, searched from several starting structures in PBEsol, corrected for its size, and set against HSE06's band edges", "program": "VASP 6.6.1, with our DFT code for the band edges and the permittivity, and pydefect 0.10.1 for the correction", "known_error": "Twenty-four acceptors' levels were 0.26 eV from measured ones on average, and mostly too deep; formation energies were 0.5 eV off for Schottky and Frenkel pairs, nearly all in halides, and a like calculation of neutral oxygen vacancies was 0.8 eV off."}, "notes": ["Charges from +1 to −1 were calculated, in a supercell of 48 atoms whose images lie 10.2 Å apart. There, at one mean-value k-point, away from Γ, VASP relaxed nine defect structures with PBEsol, and then, with r²SCAN, the best at each charge that the defect held. A relaxation stops, often at its first step in the second functional, once it is predicted to gain under 4 meV more in the first or 8 meV in the second, and that gain is counted. One that runs out of steps may have up to 50 meV left. The size correction (after Kumagai and Oba) uses a static permittivity of 20 to 26 by axis.", "N₂ is taken as no richer than at 1000 K and 1 bar, and all else is at 0 K.", "Only the nearest neighbours are listed, so longer bonds may be left out.", "The remaining notes are on the crystal's structure and ground state.", "r²SCAN puts Cu's and Ag's filled d levels too high, so such a compound's gap is typically 0.6 to 1.1 eV too narrow, and can close.", "With spin–orbit coupling a gap in r²SCAN is usually too narrow, so it needn't be nearer the real one than the gap without."], "caution": "Some of these results are doubtful; see the notes after them.", "structure": {"cell": {"a": 6.514, "b": 7.792, "c": 7.512, "beta": 94.69}, "sites": [["La", "4e", 0.1428, 0.0292, 0.2765], ["Cu", "4e", 0.4289, 0.6541, 0.4564], ["Te", "4e", 0.3805, 0.1088, 0.7228], ["S", "4e", 0.0948, 0.7277, 0.4999]], "relaxed_in": "r²SCAN", "starting_structure": "a measured one from the Crystallography Open Database"}, "values": {"host_band_gap_eV": 1.07, "stable_charges": [0, -1], "transition_levels": [{"charges": "0/-1", "above_valence_band_eV": 0.01, "below_conduction_band_eV": 1.05, "kind": "shallow acceptor"}], "formation_energy_with_fermi_level_at_valence_band_top_eV": {"+1": 4.11, "0": 3.66, "-1": 3.68}, "formation_energy_with_fermi_level_in_mid_gap_eV": 3.15, "growth_for_these_energies": {"favours_the_defect": "most", "chemical_potentials_from_elements_at_0_K_eV": {"N": -1.03, "Te": -0.3}, "in_equilibrium_with": ["elemental Cu", "N₂ gas at 1000 K and 1 bar", "solid La₂TeS₂ (structure by analogy)"]}}, "ground_state": {"method": "r²SCAN", "program": "our DFT code", "energy_above_hull_meV_per_atom": 0, "magnetic_order": "none"}, "notes_on_the_results": {"notes": ["Aligned by the mean electrostatic potential, HSE06's valence-band top lies 0.37 eV below r²SCAN's, and its conduction-band bottom level with r²SCAN's, whose gap is 0.69 eV with the supercell's settings. These values leave out spin–orbit coupling, which narrows the ground state's gap by 0.14 eV. Unless it is said below, a deep level stays put while those edges move, so its depth changes by that edge's shift.", "The level (0/−1) is shallow: no deeper state of its hole was found by a search that began in PBEsol, and a hydrogen-like model with a calculated band mass of 0.53 free-electron masses binds it by roughly 0.015 eV. No positive state was found to be stable in the gap (though the crossing (+1/−1) lies only 0.21 eV inside the valence band).", "At a charge of −1, it has 3 Cu at 1.86 to 2.05 Å and 2 La at 2.48 to 2.58 Å, where Te had 3 Cu at 2.64 to 2.70 Å and 4 La at 3.26 to 3.63 Å (of which 2 La are now 4.21 to 4.30 Å away), and lies 0.7 Å off the site, and one Cu atom has moved 1.6 Å towards the defect's site.", "At a charge of +1 it or the atoms near it can rearrange, but the best such structure that was found misses being stable by 0.44 eV where it comes nearest: it has 1 S at 1.79 Å, 1 Cu at 2.10 Å and 3 La at 2.53 to 2.76 Å, where Te had 3 Cu at 2.64 to 2.70 Å and 4 La at 3.26 to 3.63 Å (of which 1 La is now 4.80 Å away and 2 Cu are now 5.05 to 5.43 Å away), and lies 1.7 Å off the site, and one Cu atom has moved 1.5 Å away from the defect's site.", "Much of the conduction-band bottom lies on La, whose 4f levels r²SCAN misplaces, so the defect's levels are less sure than usual."]}, "run_times": {"this_property": ["Our DFT code, r²SCAN single point (16 atoms, 24 k-points): 17 s on 4 vCPUs (AMD EPYC).", "Our DFT code, HSE06 single point, 2 runs (16 atoms, 48 k-points): 2.9 min each on 32 vCPUs (AMD EPYC).", "Our DFT code, r²SCAN single point with band energies (16 atoms, 54 k-points, bands at 4 k-points): 23 s on 4 vCPUs (AMD EPYC).", "Our DFT code, r²SCAN DFPT Γ-point phonons, permittivity and Born charges with their ground state (16 atoms, 112 k-points, further k-points of its own for the field's response): 10 min on 16 vCPUs (AMD EPYC).", "pydefect, finite-size charge corrections, 8 runs: 2 to 3 s each on 4 vCPUs (AMD EPYC), summing to 20 s.", "Its runs, timed or not, include those on the perfect crystal, and any on an element, but not those behind its hull of competing phases."]}}